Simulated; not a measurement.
{"formula": "TaNi2Cu", "space_group": "Pmmn", "property": "electric field gradients and quadrupole couplings", "method": {"name": "r²SCAN", "program": "our DFT code", "known_error": "In our tests on 74 crystals, 83 quadrupole couplings of various elements lay typically 10% from the measured ones, and within 25% four times in five, though small ones can be far off."}, "notes": ["The gradients are for atoms at rest. Vzz is the tensor's principal value of largest size. A coupling is the size of eQVzz/h, for the isotope's tabulated quadrupole moment Q (Stone, IAEA, INDC(NDS)-0833, 2021).", "Spin–orbit coupling is left out, which can move the gradients at and beside Ta. In our tests it moved some heavy elements' by next to nothing, and Bi's in Bi₂Se₃ by over half.", "The gradient at Ni is less sure than the known error says. In our repeats of gradients over 0.3 × 10²¹ V/m² that passed our other checks, our DFT code's and VASP's sizes differed by over a quarter at 17 of 48 sites of Ni and 12 of 44 of Ir, against 4% of all others."], "caution": "Some of these results are doubtful; see the notes after them.", "values": {"sites": {"Ta": {"Vzz_1e21_V_per_m2": -4.72, "asymmetry": 0.51, "isotope": "181Ta", "quadrupole_coupling_size_MHz": 362, "highest_NQR_line_MHz": 75.5}, "Ni": {"Vzz_1e21_V_per_m2": 2.43, "asymmetry": 0.94, "isotope": "61Ni", "quadrupole_coupling_size_MHz": 9.53, "highest_NQR_line_MHz": 5.42}, "Cu": {"Vzz_1e21_V_per_m2": 2.8, "asymmetry": 0.11, "Vzz_axis": "along b (towards a neighbouring Ta)", "isotope": "63Cu", "quadrupole_coupling_size_MHz": 14.9, "highest_NQR_line_MHz": 7.47}}}, "structure": {"origin_choice": 2, "cell": {"a": 4.293, "b": 5.196, "c": 4.416}, "sites": [["Ta", "2a", 0.25, 0.25, 0.1647], ["Ni", "4e", 0.25, 0.5017, 0.6709], ["Cu", "2b", 0.25, 0.75, 0.1899]], "relaxed_in": "r²SCAN", "starting_structure": "a calculated one from the Alexandria database"}, "ground_state": {"method": "r²SCAN", "program": "our DFT code", "energy_above_hull_meV_per_atom": 33, "magnetic_order": "none"}, "notes_on_the_results": {"notes": ["By Löwdin's projections, Cu's d orbitals hold 9.65 electrons, and dxy + dx²−y² − (dxz + dyz)/2 − dz² is +0.03, with z along the axis of Vzz. These counts move charge from anions to cations, so they compare only between sites with like neighbours, and to about 0.03 electron. A positive imbalance makes Vzz more positive, but uneven p orbitals, which aren't counted, often outweigh it.", "At Ta and Ni, a coarser mesh of k-points may change the gradient by up to a quarter, or by 0.04 × 10²¹ V/m² where it is small.", "Where the asymmetry is near 1, Vzz's sign and axis say little."]}, "run_times": {"this_property": ["Our DFT code, r²SCAN single point with electric field gradients, 2 runs (8 atoms): 17 s (1,936 k-points) and 37 s (4,004 k-points) on 16 vCPUs (AMD EPYC).", "Our DFT code, r²SCAN single point (8 atoms, 896 k-points): 39 s on 4 vCPUs (AMD EPYC).", "Together these used 17 vCPU-minutes."]}}